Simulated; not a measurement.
{"film": "amorphous In–Ga–Zn oxide (In:Ga:Zn = 1:1:4)", "defect": "one added H", "method": "Plane-wave PAW DFT in VASP 6.6.1, with the potentials In_d, Ga_d_GW, Zn, O and H, at 450 eV, in a periodic amorphous cell of about 72 metal atoms, made self-consistent at the one k-point (¼, ¼, ¼). Each run begins with a rough one in PBEsol, which in a charged cell gives a BRMIX warning, as it starts from neutral atoms. Every run is a single point at a structure that r²SCAN relaxed in our DFT code, in a cell that a learned potential had quenched. A defect's structure is a minimum from a search about one site. It needn't be the lowest there, nor its charge the stable one. The cell has one defect for about 100 O, and a uniform background cancels any charge. Its O are matched to the perfect film's by the least movement, which also names any vacant site, and a distance from the defect is from the nearest of that site and its H. r²SCAN and LAK are meta-GGAs, and HSE06 is a screened hybrid. A shift is a core electron's binding energy, as XPS sees it, less its element's mean in the perfect cell. An initial-state shift has no hole, and is that of the depth of r²SCAN's 1s level, for the metals too. A shift with the hole comes from the cost in total energy of taking an electron from one atom's O 1s, In 3d, Ga 2p or Zn 2p shell and out of the cell, while the valence electrons relax, without spin, and the atoms and the other core electrons are held. That cost less the 1s level's depth is set against its mean over eight O, or two atoms of that metal, drawn at random from the perfect cell, and the difference is added to the initial-state shift. A defect's cell is aligned with the perfect one on the levels of the half of the atoms that lie furthest from the defect. The atoms described are any hydroxyl's O, the nearest metal to any H on metal and, where electrons are trapped, the nearby metal or pair of metals whose spheres gain most s electrons in r²SCAN. Beside an H, those must also match the metals that hold the electrons in our DFT code. If that leaves no O or no metal, the most changed one is added, which is that within 4 Å whose 1s level the defect moves most, up or down. In, Ga and Zn count as bonded to O within 2.65, 2.35 and 2.5 Å, and to H within 2.45, 2.2 and 2.25, and H to O within 1.3.", "film's_making": "The film is modelled by 6 cubic, periodic and stoichiometric cells of 156 atoms, with no surface and no hydrogen of their own. A learned potential cooled each from a melt, at 10 K/ps from 1,900 to 700 K, at no pressure. 2 more of this film's cells were dropped for beginning to crystallise. r²SCAN relaxed the cells to zero pressure, though a cube keeps a shear stress of about 1 GPa, and aged them: it put a vacancy (neutral, and +2) or a proton at each O, or a hydride beside each metal atom, relaxed, undid that and relaxed again, and kept any form that was over 0.04 eV lower with no O–O or metal–metal bond. A wider search can still find lower ones. A sputtered or ALD film isn't made so, and its structure may differ.", "known_errors": "An initial-state shift can have the wrong sign beside a defect: in our first 450 or so defects, r²SCAN's hole added 0.4 to 1.0 eV at a hydroxyl, and took 0.3 to 1.0 eV from a metal with trapped electrons, 0.2 ± 0.1 from a hydride's metal and 0.1 ± 0.2 from an O beside a vacancy. Beside a charged defect that was alone, with no free carriers, the shifts would be roughly 0.2 eV higher for each positive charge and lower for each negative one, which can be 100% of them, and that isn't added. The few drawn atoms leave the zero of the shifts with a hole unsure by about 0.04 eV, or 8% of a shift of 0.5 eV. In five defects' cells, a cutoff of 600 eV or four k-points moved r²SCAN's shifts by at most 0.01 eV, or 2% of their mean size. Between gases, such shifts were within about 5% of those of PySCF with all electrons, though each metal had only two or three gases. No larger cell was tried, and no second code has repeated a film.", "lab_check": "Against hydroxyls' measured O 1s shifts in eight crystalline hydroxides and oxyhydroxides, r²SCAN's were 14% (0.16 eV) off on average, mostly too small, which passes our bar of 25%. LAK's and HSE06's were 12% off. In amorphous InGaZnO₄, ZnGa₂O₄ and ZnAl₂O₄, seven separations of O 1s from a metal's line, less the same in that metal's own oxide, were 92% (0.23 eV) off in r²SCAN, which misses that bar, though the sources themselves scatter by 0.1 to 0.3 eV. The shifts of metal–metal bonds in GaSe and InSe had the right sign and were 33% too small, but are too few for a test. No shift at a vacancy or a hydride was checked.", "series": "XPS shifts: added H atoms in amorphous In–Ga–Zn oxide (In:Ga:Zn = 1:1:4)", "cell": {"name": "cell 1, site 103", "atoms_with_no_defect": "In12 Ga12 Zn48 O84", "side_Å": 12.49, "film's_density_g/cm³": 5.7}, "charge": "−1", "hydrogen_is": "H on metal", "atoms_within_4_Å_of_the_defect_or_described_below,_by_their_numbers_in_this_cell,_xyz_in_Å": "H 156: 0.00 0.00 0.00; Zn 56: -0.89 -0.46 -1.33; Zn 69: -0.37 1.67 0.38; Zn 36: 1.19 -0.07 1.81; O 103: -1.53 -0.46 1.71; O 153: 0.65 -1.43 -2.14; O 98: 1.09 2.34 -0.70; Zn 68: 2.23 -0.63 -1.35; O 152: 2.78 0.18 0.43; O 119: -1.23 1.25 -2.24; O 149: 0.61 1.88 2.06; Zn 38: -1.23 -2.32 1.19; O 120: 0.87 -2.10 1.85; Zn 62: -2.97 0.73 1.14; Zn 43: 0.78 1.86 -2.58; O 95: -2.21 2.45 0.35; O 107: -2.38 -1.66 -1.69; O 86: -0.56 -3.70 -0.14; O 125: 2.29 0.53 -2.96; Zn 42: 3.09 2.17 0.16; Zn 52: 0.53 -3.33 -1.79", "about_this_form": ["This form came from a search for H on metal, which usually isn't the lowest at this charge: in r²SCAN a hydroxyl beside a metal–metal bond is often lower."], "atoms": [{"line": "O 1s of atom 103", "is": "the most changed O within 4 Å", "neighbours_(and_how_many_O_each_metal_has)": "Zn at 1.95 Å (4 O), Zn at 1.96 Å (5 O), In at 2.13 Å (5 O)", "from_the_defect_Å": 2.34, "in_the_perfect_film": "Zn at 1.99 Å (4 O), Zn at 2.03 Å (5 O), Zn at 2.04 Å (4 O), Zn at 2.09 Å (4 O)", "moved_from_there_Å": 1.16, "initial-state_shift_in_r²SCAN_eV": -0.64, "of_which_the_change_from_the_perfect_film_eV": -0.79, "shift_with_the_hole_eV": {"r²SCAN": -0.94, "LAK": -0.97, "HSE06": -0.97}}, {"line": "Zn 2p of atom 56", "is": "the nearest metal to an H on metal", "neighbours": "O at 1.95, 1.96 and 1.99 Å; H at 1.67 Å; nearest metal Zn at 2.79 Å", "from_the_defect_Å": 1.67, "in_the_perfect_film": "O at 1.95, 1.96, 1.97 and 1.99 Å; nearest metal Zn at 2.93 Å", "moved_from_there_Å": 0.18, "initial-state_shift_in_r²SCAN_eV": 0.58, "of_which_the_change_from_the_perfect_film_eV": 0.77, "shift_with_the_hole_eV": {"r²SCAN": 0.14, "LAK": 0.09, "HSE06": 0.13}}], "other_atoms_within_4_Å": {"columns": "the atom (and its neighbours), its distance from the defect in Å, its initial-state shift in r²SCAN, and the change in that from the perfect film, in eV", "rows": ["Zn 69 (3 O and 1 H, was 4 O) 1.75 0.33 0.29", "Zn 36 (4 O and 1 H, was 4 O) 2.17 0.23 -0.07", "O 153 (Zn4) 2.66 0.01 -0.07", "O 98 (GaZn3) 2.67 -0.34 -0.11", "Zn 68 (4 O) 2.68 0.22 -0.06", "O 152 (GaZn3) 2.81 0.48 -0.17", "O 119 (InZn3) 2.84 -0.07 0.02", "O 149 (InZn3) 2.86 -0.32 -0.12", "Zn 38 (5 O) 2.88 -0.13 -0.14", "O 120 (Zn4) 2.93 0.04 -0.20", "Zn 62 (4 O) 3.26 -0.02 -0.04", "Zn 43 (5 O) 3.28 -0.08 0.05", "O 95 (In2Zn2) 3.32 0.55 0.10", "O 107 (GaZn3) 3.36 0.15 0.23", "O 86 (InZn3) 3.74 0.23 0.04", "O 125 (GaZn3) 3.77 0.15 -0.14", "Zn 42 (5 O) 3.78 0.29 -0.01", "Zn 52 (4 O) 3.82 0.13 0.09"]}, "initial-state_shifts_in_r²SCAN_of_the_cell's_84_O": {"mean_change_from_the_perfect_film_of_the_11_within_4_Å_eV": -0.11, "greatest_eV": {"here": 0.81, "at_the_same_sites_in_the_perfect_film": 0.8}, "number_over_+0.8_eV": {"here": 1, "at_the_same_sites_in_the_perfect_film": 1}}, "rough_addition_to_the_shifts_beside_the_defect_if_it_were_alone,_with_no_background_or_free_carriers,_as_a_point_charge_in_the_film's_calculated_static_permittivity_eV": -0.22, "mean_seconds_for_one_hole_on_16_vCPUs,_with_the_last_two_starting_from_r²SCAN's_orbitals": {"the start in PBEsol": 532, "r²SCAN": 484, "LAK": 504, "HSE06": 2658}, "run_times": ["r²SCAN ground state, with core levels and field gradients, in VASP, 2 runs (156 to 157 atoms): 427 to 739 s each on 16 vCPUs (AMD EPYC, Intel Xeon).", "single points with a core hole in r²SCAN, then LAK, then HSE06, in VASP, 2 runs (157 atoms): 3,613 to 4,747 s each on 16 vCPUs (AMD EPYC, Intel Xeon).", "LAK ground state, with core levels and field gradients, in VASP (157 atoms): 463 s on 16 vCPUs (Intel Xeon).", "HSE06 ground state, with core levels and field gradients, in VASP (157 atoms): 2,925 s on 16 vCPUs (AMD EPYC)."]}